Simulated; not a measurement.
{"series": "MoF6* → MoF5* + F* on Mo(110)", "what_changes": "the layer that covers the face", "about": "These values are gathered from the members' own records, and the series may have further members that aren't given here. A pair of members is compared in the methods that have both. The methods disagree on it if two put it in opposite orders, each by more than any stated margin, and it's otherwise too close to tell if one is within that margin. Signs are counted likewise. A percentage is null where the mean size is within the margin. Agreement between methods doesn't show that they're right.", "quantities": [{"quantity": "the top above the free molecule, in eV", "methods_and_checks": ["Plane-wave PAW DFT. rev-vdW-DF2 made the structures and vibrations, from starts that learned potentials proposed, and r²SCAN+rVV10, optB88-vdW and RPBE are single points on those structures. optB88-vdW is close kin to rev-vdW-DF2, so their agreement shows little. RPBE has no dispersion, so it binds large fragments too weakly, to the slab and to each other. A star marks what is adsorbed. Energies are electronic, with no zero-point energy unless they say so. PET-MAD ran with D3 dispersion. A covered cell keeps its whole layer, and no barrier to getting through that is counted. Against 15 barriers of small molecules on Ru, Rh, Ir and NiAl, derived from measurements (three are those of functionals that match molecular beams, one of them RPBE), the mean absolute error was 0.41 eV (46% of the mean size) in rev-vdW-DF2, 0.50 (55%) in r²SCAN+rVV10, 0.35 (39%) in optB88-vdW and 0.16 (18%) in RPBE. On average rev-vdW-DF2 put the 7 from the gas 0.56 eV (77%) too low, the 5 splittings on the surface 0.29 eV (31%) too low and the 3 recombinations 0.28 eV (22%) too high. In rev-vdW-DF2, 29 differences between them of over 0.2 eV (0.87 on average) were 58% off, and 86% had the right sign. So rev-vdW-DF2 missed our pass mark (0.2 eV and 25%, with differences under 50% off and 85% right in sign). RPBE met it. Trends between faces are barely tested. No measured case had a halogen, a precursor or a large ligand, or was on Mo or a silicide. That check is of clean faces. Among spectators only two values were checked, water's binding among O on Ru and CO's barrier to burning among O on Rh (with 0.44 of a layer, against the measured 0.5), and the mean absolute error was 0.18 eV (20% of the mean size) in rev-vdW-DF2, 0.33 (37%) in r²SCAN+rVV10, 0.18 (21%) in optB88-vdW and 0.27 (30%) in RPBE. These are too few for a pass."], "members": [{"member": "none", "note": "The saddle's mode hardly changes the reacting Mo–F distance, so it's mainly another motion, such as a turn, a slide or an approach to the slab.", "r²SCAN+rVV10": -2.82, "optB88-vdW": -2.2, "RPBE": -1.16}, {"member": "C2H5*, 4 in the cell, or 3.6 a nm²", "note": "On the lowest proposed path DFT found no saddle, and its start relaxed straight to the products. Its own record lists doubts. ", "r²SCAN+rVV10": -4.65, "optB88-vdW": -4.01, "RPBE": -1.77}, {"member": "CH3*, 4 in the cell, or 3.6 a nm²", "note": "The saddle's mode hardly changes the reacting Mo–F distance, so it's mainly another motion, such as a turn, a slide or an approach to the slab. Its own record lists doubts.", "r²SCAN+rVV10": -3.07, "optB88-vdW": -2.47, "RPBE": -1.18}, {"member": "CH3*, 6 in the cell, or 5.3 a nm²", "note": "Its own record lists doubts.", "rev-vdW-DF2": -2.14, "r²SCAN+rVV10": -2.88, "optB88-vdW": -2.41, "RPBE": -0.15}, {"member": "CO*, 6 in the cell, or 5.3 a nm²", "note": "On the lowest proposed path DFT found no saddle, and its start relaxed straight to the products. Its own record lists doubts.", "r²SCAN+rVV10": -3.21, "optB88-vdW": -2.97, "RPBE": -1.24}, {"member": "H*, 6 in the cell, or 5.3 a nm²", "note": "The saddle's mode hardly changes the reacting Mo–F distance, so it's mainly another motion, such as a turn, a slide or an approach to the slab. Its own record lists doubts.", "rev-vdW-DF2": -2.15, "r²SCAN+rVV10": -2.93, "optB88-vdW": -2.39, "RPBE": -0.79}, {"member": "NH*, 6 in the cell, or 5.3 a nm²", "note": "The saddle's mode hardly changes the reacting Mo–F distance, so it's mainly another motion, such as a turn, a slide or an approach to the slab. Its own record lists doubts. ", "rev-vdW-DF2": -2.53, "r²SCAN+rVV10": -3.33, "optB88-vdW": -2.74, "RPBE": -1.45}, {"member": "F*, 8 in the cell, or 7.1 a nm²", "note": "On the lowest proposed path DFT found no saddle, and its start relaxed straight to the products. Its own record lists doubts. ", "r²SCAN+rVV10": -2.97, "optB88-vdW": -2.0, "RPBE": 0.14}, {"member": "CO*, 12 in the cell, or 10.7 a nm²", "note": "Its own record lists doubts.", "rev-vdW-DF2": 0.07, "r²SCAN+rVV10": -0.78, "RPBE": 2.43}, {"member": "F*, 12 in the cell, or 10.7 a nm²", "note": "The reactants are still whole on both sides of this saddle, so it only changes how they're bound. Its own record lists doubts. ", "rev-vdW-DF2": -1.4, "r²SCAN+rVV10": -2.24, "optB88-vdW": -1.62}, {"member": "H*, 12 in the cell, or 10.7 a nm²", "note": "In DFT a rough band between a minimum of the reactants and one of the products showed no saddle above both, so the top is the highest minimum on it. Its own record lists doubts.", "r²SCAN+rVV10": -2.74, "optB88-vdW": -2.32, "RPBE": -0.68}, {"member": "NH*, 12 in the cell, or 10.7 a nm²", "note": "Its own record lists doubts.", "rev-vdW-DF2": -1.74, "r²SCAN+rVV10": -2.44, "RPBE": 0.23}, {"member": "O*, 12 in the cell, or 10.7 a nm²", "note": "Its own record lists doubts. ", "r²SCAN+rVV10": -1.87, "optB88-vdW": -1.28, "RPBE": 0.2}, {"member": "Si*, 12 in the cell, or 10.7 a nm²", "note": "On the lowest proposed path DFT couldn't converge this step's saddle, so the barrier is only an estimate, which may be too high or too low. Its own record lists doubts.", "rev-vdW-DF2": -1.79, "r²SCAN+rVV10": -2.66, "optB88-vdW": -1.98, "RPBE": -1.31}, {"member": "Al*, 16 in the cell, or 14.3 a nm²", "note": "The saddle's mode hardly changes the reacting Mo–F distance, so it's mainly another motion, such as a turn, a slide or an approach to the slab. Its own record lists doubts.", "rev-vdW-DF2": -3.29, "r²SCAN+rVV10": -4.13, "optB88-vdW": -3.54, "RPBE": -2.27}, {"member": "Zn*, 16 in the cell, or 14.3 a nm²", "note": "Its own record lists doubts.", "rev-vdW-DF2": -0.76, "r²SCAN+rVV10": -1.58, "optB88-vdW": -1.02, "RPBE": 0.25}, {"member": "B*, 26 in the cell, or 23.2 a nm²", "note": "On the lowest proposed path DFT couldn't converge this step's saddle, so the barrier is only an estimate, which may be too high or too low. Its own record lists doubts.", "rev-vdW-DF2": -0.65, "r²SCAN+rVV10": -0.95, "optB88-vdW": -0.79, "RPBE": -0.2}]}]}